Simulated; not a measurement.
{"formula": "Rb2VCl4", "space_group": "I4/mmm", "property": "magnetocrystalline anisotropy and orbital moments", "method": {"name": "r²SCAN with spin–orbit coupling, in the projected form, by second variation", "program": "dft", "known_error": "On insulators with first-row d³ or high-spin d⁵ ions in our tests, it missed the measured anisotropy by up to 0.35 meV per magnetic atom. On eight of those in the DFT code, second variation missed by up to 0.13 meV, which was half of that crystal's measured value, and gave the wrong sign for one with a tiny anisotropy. r²SCAN has no unique form for spins that can tilt. On 60 random magnets with small cells, in the DFT code but with older PAW data and coarser k-meshes, the spin–orbit part in its multicollinear form, which we trust less, differed from the projected form's by a median of 21%, and had the other sign for 6. In the projected form, second variation came within 10% of self-consistent runs for 56 of the 58 of those that had both."}, "notes": ["In the calculated order, spins are opposed in all of the V–V pairs at 4.94 Å and in none at 6.99 Å. The real crystal's pattern can be another.", "Spin–orbit coupling is added to the collinear state by second variation. In r²SCAN the spin moments within atomic spheres are V ±2.46 μB. This calculation leaves out the U, so its moments and gap differ from the ground state's. Without spin–orbit coupling, and on a rough k-mesh, the gap is about 2.2 eV.", "The anisotropy is for 0 K, and includes the dipolar energy. We haven't tested the orbital moments against measurements.", "The remaining notes are on the crystal's structure and ground state.", "In our tests on five chlorides and bromides, the gap in r²SCAN with a U was up to 1.5 eV too narrow.", "r²SCAN+U+rVV10 can choose the wrong magnetic order, or give one to a crystal that really has none."], "values": {"anisotropy_constant_MJ_per_m3": 0.0048, "anisotropy_energy_meV_per_magnetic_atom": 0.0059, "easy_axis": "c", "hard_axis": "[1 −1 0]", "direction_is_clear_of_the_known_error": false, "orbital_moments_μB": {"spins along c": {"V": -0.025}, "spins along [110]": {"V": -0.024}}}, "structure": {"cell": {"a": 4.943, "c": 16.064}, "sites": [["Rb", "4e", 0, 0, 0.3575], ["V", "2a", 0, 0, 0], ["Cl", "4c", 0, 0.5, 0], ["Cl", "4e", 0, 0, 0.1563]], "relaxed_in": "r²SCAN+U+rVV10 (U = 1 eV on V)", "starting_structure": "a calculated one from the Alexandria database"}, "ground_state": {"method": "r²SCAN+U+rVV10", "program": "dft", "energy_above_hull_meV_per_atom": 9, "magnetic_order": "antiferromagnetic"}, "notes_on_the_results": {"notes": ["The easiest direction comes out as c. Spins along [110] cost 0.0059 meV per magnetic atom more, and along [1 −1 0], the hardest, 0.0061. The barrier between the first two is K = 0.0048 MJ/m³. K is less than semilocal functionals usually miss by in an insulator, so which direction is easier isn't settled. The order has less symmetry than the crystal, and this is for the domain whose spins are reversed by the shortest step along [1 −1 1] and kept by that along [111].", "In meV per magnetic atom, the energy along [110] less that along c is made of −0.0013 from spin–orbit coupling in second variation and +0.0071 from the dipolar fields between the atoms (without a sample's shape). Half the change in each element's spin–orbit energy is Rb −0.0006, V +0.0004, Cl −0.0009. That splits what two elements cause together equally between them, and would add up to the first part if second order were exact.", "Orbital moments are means over a site's atoms, projected on orthogonalised (Löwdin) atomic orbitals, in second variation, and positive where parallel to the atom's spin.", "The dipolar part is summed over the spin density of the run without spin–orbit coupling. It leaves out each atom's field on itself, taking an atom to be all the points that lie nearest to it. With touching spheres as the atoms, it would be +0.0075 meV per magnetic atom, in place of +0.0071.", "In its projected form, r²SCAN sees the spin density only along the direction that is being tested, so a tilt of the spins away from that direction has no exchange field.", "The finest k-mesh has 288 points, with a smearing of 0.05 eV. The directions are compared by their free energies at that smearing. The PAW data and the cutoff, of 429 eV, are the defaults of the DFT code."]}, "run_times": {"this_property": ["r²SCAN single point (14 atoms, 36 k-points, spin-polarised): 6 s on 4 vCPUs (Intel Xeon).", "NumPy and SciPy, dipolar sum over the spin density: 5 s on 4 vCPUs (Intel Xeon).", "r²SCAN single point with force-theorem magnetic anisotropy, continued from the converged state, 2 runs (14 atoms, 36 k-points, spin-polarised): 23 s and 68 s (288-point k-mesh for the non-self-consistent bands) on 4 vCPUs (Intel Xeon).", "Together these used 6.8 vCPU-minutes."]}}